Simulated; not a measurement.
{"material": "amorphous Ba₀.₈La₀.₂O₁.₁ on 4H-SiC", "family": "amorphous insulators on GaN and silicon carbide", "design": {"channel": "4H-SiC", "host": "Ba", "guest": "La", "share": 0.2, "nitrogen": 0}, "what": "one periodic stack of amorphous Ba₀.₈La₀.₂O₁.₁ and 4H-SiC(0001), with two interfaces", "formula": "Ba32La8C120H24O56Si120", "method": "Quenched from the melt with the learned potential PET-MAD, and partly relaxed in r²SCAN with the channel's inner planes held. The barriers use this stack's line-up, HSE06 edges for the channel, and dielectric-dependent PBE0 edges for the vibrating glass. The channel is two mirrored halves, whose backs are capped with hydrogen and face each other across a gap.", "check_against_measurements": {"summary": "Barriers for holes were compared with 18 photoemission values from three groups, mostly of simple oxides on GaN. A change of insulator within one group's values was 0.63 eV off, against 1.03 eV for predicting no change, but among the metal oxides alone it was hardly better than predicting no change. Barriers for electrons failed the same check (1.6 eV off, no better than no change), and oxynitrides, the interface's own dipole and the other properties are unchecked.", "properties": {"barrier for holes": {"bar": "missed, with an error in a change of 0.63 eV, where 0.5 was allowed and predicting no change gives 1.03", "least_change_taken_as_resolved": "0.65 eV"}}, "failed": {"barrier for electrons": "an error in a change of 1.63 eV, against a bar of 0.50 and 1.60 for predicting no change"}}, "known_limit": "Against 12 measured cases on GaN and SiC, ten of this method's conduction edges were within about 0.8 eV, as often high as low. MgO's was about 3 eV too low, and that of an oxide of Al and Ti 1.5 eV too high. So a change in the barrier for electrons between insulators was no better than predicting none.", "caveats": ["By our own rule, a cell is partly crystallised if its cations' strongest Bragg peak is over half a perfect crystal's. Glassy ones have 0.15 to 0.4 of it, and some lie between.", "The hybrid's gaps of these glasses can miss those of real films by about 2 eV either way. Silica's is 9.9 eV against a measured 8.9 (Afanas'ev and Stesmans, 2000), and MgO's barriers on GaN are 2.3 eV for holes and 0.1 for electrons, against a measured 1.2 and 2.8 (Supardan and colleagues, 2019)."], "quench_ps": 13.8, "partly_crystallised": false, "strongest_bragg_peak_of_the_cations": 0.248, "barriers_ev": {"electrons": -0.043, "holes": 1.111}, "r2scan_gap_at_one_k_point_ev": 1.104, "largest_force_left_ev_angstrom": 0.194, "structure_from_learned_potential": {"lattice_angstrom": [[9.228, 5.328, 0.0], [-9.228, 5.328, 0.0], [0.0, 0.0, 52.462]], "sites_fractional": [["Si", 0.0004, 0.5, 0.512], ["Si", 0.1646, 0.8343, 0.5232], ["Si", 0.0011, 0.9985, 0.5232], ["Si", 0.1675, 0.3341, 0.5241], ["Si", 0.3315, 0.6643, 0.5252], ["Si", 0.3353, 0.1707, 0.513], ["Si", 0.5008, 0.5021, 0.5248], ["Si", 0.6685, 0.8373, 0.5262], ["Si", 0.5021, 0.009, 0.5235], ["Si", 0.6707, 0.3368, 0.5223], ["Si", 0.8374, 0.6705, 0.5234], ["Si", 0.8305, 0.1707, 0.5239], ["C", 0.1683, 0.6691, 0.5105], ["C", 0.332, 0.0003, 0.51], ["C", 0.1662, 0.1687, 0.5101], ["C", 0.3333, 0.5004, 0.5115], ["C", 0.4987, 0.8357, 0.5128], ["C", 0.5039, 0.3378, 0.5101], ["C", 0.6678, 0.6691, 0.5121], ["C", 0.8345, 0.0036, 0.5119], ["C", 0.6676, 0.1699, 0.51], ["C", 0.8339, 0.5025, 0.5091], ["C", 0.0015, 0.8347, 0.5101], ["C", 0.0009, 0.3322, 0.5103], ["Si", 0.1684, 0.6683, 0.4738], ["Si", 0.333, 0.9989, 0.4736], ["Si", 0.1655, 0.1669, 0.4737], ["Si", 0.3341, 0.5009, 0.4753], ["Si", 0.5007, 0.8335, 0.4758], ["Si", 0.5015, 0.3352, 0.4737], ["Si", 0.6667, 0.6683, 0.4756], ["Si", 0.8322, 0.9995, 0.4755], ["Si", 0.6668, 0.1663, 0.4745], ["Si", 0.8324, 0.5006, 0.4732], ["Si", 0.9995, 0.8335, 0.4746], ["Si", 0.0, 0.3316, 0.4737], ["C", 0.1667, 0.5, 0.4625], ["C", 0.3333, 0.8333, 0.4625], ["C", 0.1667, 1.0, 0.4625], ["C", 0.3333, 0.3333, 0.4625], ["C", 0.5, 0.6667, 0.4625], ["C", 0.5, 0.1667, 0.4625], ["C", 0.6667, 0.5, 0.4625], ["C", 0.8333, 0.8333, 0.4625], ["C", 0.6667, 1.0, 0.4625], ["C", 0.8333, 0.3333, 0.4625], ["C", 0.0, 0.6667, 0.4625], ["C", 0.0, 0.1667, 0.4625], ["Si", 0.1667, 0.5, 0.4264], ["Si", 0.3333, 0.8333, 0.4264], ["Si", 0.1667, 1.0, 0.4264], ["Si", 0.3333, 0.3333, 0.4264], ["Si", 0.5, 0.6667, 0.4264], ["Si", 0.5, 0.1667, 0.4264], ["Si", 0.6667, 0.5, 0.4264], ["Si", 0.8333, 0.8333, 0.4264], ["Si", 0.6667, 1.0, 0.4264], ["Si", 0.8333, 0.3333, 0.4264], ["Si", 0.0, 0.6667, 0.4264], ["Si", 0.0, 0.1667, 0.4264], ["C", 0.1667, 0.6667, 0.4144], ["C", 0.3333, 0.0, 0.4144], ["C", 0.1667, 0.1667, 0.4144], ["C", 0.3333, 0.5, 0.4144], ["C", 0.5, 0.8333, 0.4144], ["C", 0.5, 0.3333, 0.4144], ["C", 0.6667, 0.6667, 0.4144], ["C", 0.8333, 0.0, 0.4144], ["C", 0.6667, 0.1667, 0.4144], ["C", 0.8333, 0.5, 0.4144], ["C", 0.0, 0.8333, 0.4144], ["C", 0.0, 0.3333, 0.4144], ["Si", 0.1667, 0.6667, 0.3784], ["Si", 0.3333, 0.0, 0.3784], ["Si", 0.1667, 0.1667, 0.3784], ["Si", 0.3333, 0.5, 0.3784], ["Si", 0.5, 0.8333, 0.3784], ["Si", 0.5, 0.3333, 0.3784], ["Si", 0.6667, 0.6667, 0.3784], ["Si", 0.8333, 0.0, 0.3784], ["Si", 0.6667, 0.1667, 0.3784], ["Si", 0.8333, 0.5, 0.3784], ["Si", 0.0, 0.8333, 0.3784], ["Si", 0.0, 0.3333, 0.3784], ["C", 1.0, 0.5, 0.3665], ["C", 0.1667, 0.8333, 0.3665], ["C", 0.0, 0.0, 0.3665], ["C", 0.1667, 0.3333, 0.3665], ["C", 0.3333, 0.6667, 0.3665], ["C", 0.3333, 0.1667, 0.3665], ["C", 0.5, 0.5, 0.3665], ["C", 0.6667, 0.8333, 0.3665], ["C", 0.5, 1.0, 0.3665], ["C", 0.6667, 0.3333, 0.3665], ["C", 0.8333, 0.6667, 0.3665], ["C", 0.8333, 0.1667, 0.3665], ["Si", 1.0, 0.5, 0.3304], ["Si", 0.1667, 0.8333, 0.3304], ["Si", 0.0, 0.0, 0.3304], ["Si", 0.1667, 0.3333, 0.3304], ["Si", 0.3333, 0.6667, 0.3304], ["Si", 0.3333, 0.1667, 0.3304], ["Si", 0.5, 0.5, 0.3304], ["Si", 0.6667, 0.8333, 0.3304], ["Si", 0.5, 1.0, 0.3304], ["Si", 0.6667, 0.3333, 0.3304], ["Si", 0.8333, 0.6667, 0.3304], ["Si", 0.8333, 0.1667, 0.3304], ["C", 0.1667, 0.6667, 0.3184], ["C", 0.3333, 0.0, 0.3184], ["C", 0.1667, 0.1667, 0.3184], ["C", 0.3333, 0.5, 0.3184], ["C", 0.5, 0.8333, 0.3184], ["C", 0.5, 0.3333, 0.3184], ["C", 0.6667, 0.6667, 0.3184], ["C", 0.8333, 0.0, 0.3184], ["C", 0.6667, 0.1667, 0.3184], ["C", 0.8333, 0.5, 0.3184], ["C", 0.0, 0.8333, 0.3184], ["C", 0.0, 0.3333, 0.3184], ["H", 0.1667, 0.6667, 0.298], ["H", 0.3333, 0.0, 0.298], ["H", 0.1667, 0.1667, 0.298], ["H", 0.3333, 0.5, 0.298], ["H", 0.5, 0.8333, 0.298], ["H", 0.5, 0.3333, 0.298], ["H", 0.6667, 0.6667, 0.298], ["H", 0.8333, 0.0, 0.298], ["H", 0.6667, 0.1667, 0.298], ["H", 0.8333, 0.5, 0.298], ["H", 0.0, 0.8333, 0.298], ["H", 0.0, 0.3333, 0.298], ["Si", 0.9984, 0.499, 0.9982], ["Si", 0.1646, 0.8308, 0.0095], ["Si", 0.0009, 0.9978, 0.9984], ["Si", 0.1631, 0.33, 0.998], ["Si", 0.3395, 0.6747, 0.9986], ["Si", 0.3289, 0.1698, 0.9979], ["Si", 0.4978, 0.4991, 0.0097], ["Si", 0.6667, 0.832, 0.998], ["Si", 0.4973, 0.0004, 0.9988], ["Si", 0.6641, 0.334, 0.9987], ["Si", 0.8326, 0.6597, 0.9971], ["Si", 0.8303, 0.1654, 0.9971], ["C", 0.1681, 0.6645, 0.012], ["C", 0.331, 0.0022, 0.012], ["C", 0.1643, 0.1661, 0.0115], ["C", 0.3301, 0.5012, 0.0113], ["C", 0.5027, 0.8362, 0.0117], ["C", 0.4963, 0.3303, 0.0125], ["C", 0.6684, 0.666, 0.0117], ["C", 0.8335, 0.9989, 0.0104], ["C", 0.6645, 0.1666, 0.0108], ["C", 0.8328, 0.4984, 0.0115], ["C", 0.9954, 0.829, 0.0117], ["C", 0.9984, 0.3323, 0.0106], ["Si", 0.1669, 0.6652, 0.0486], ["Si", 0.3341, 0.0017, 0.0485], ["Si", 0.1655, 0.1666, 0.0473], ["Si", 0.3314, 0.5001, 0.0484], ["Si", 0.5014, 0.8347, 0.0475], ["Si", 0.4994, 0.3316, 0.0487], ["Si", 0.6685, 0.6678, 0.0484], ["Si", 0.8334, 0.001, 0.0469], ["Si", 0.6676, 0.1668, 0.0471], ["Si", 0.8333, 0.4992, 0.0473], ["Si", 0.9979, 0.8325, 0.0485], ["Si", 0.9984, 0.3319, 0.0469], ["C", 0.1667, 0.5, 0.0599], ["C", 0.3333, 0.8333, 0.0599], ["C", 0.1667, 1.0, 0.0599], ["C", 0.3333, 0.3333, 0.0599], ["C", 0.5, 0.6667, 0.0599], ["C", 0.5, 0.1667, 0.0599], ["C", 0.6667, 0.5, 0.0599], ["C", 0.8333, 0.8333, 0.0599], ["C", 0.6667, 1.0, 0.0599], ["C", 0.8333, 0.3333, 0.0599], ["C", 0.0, 0.6667, 0.0599], ["C", 0.0, 0.1667, 0.0599], ["Si", 0.1667, 0.5, 0.096], ["Si", 0.3333, 0.8333, 0.096], ["Si", 0.1667, 1.0, 0.096], ["Si", 0.3333, 0.3333, 0.096], ["Si", 0.5, 0.6667, 0.096], ["Si", 0.5, 0.1667, 0.096], ["Si", 0.6667, 0.5, 0.096], ["Si", 0.8333, 0.8333, 0.096], ["Si", 0.6667, 1.0, 0.096], ["Si", 0.8333, 0.3333, 0.096], ["Si", 0.0, 0.6667, 0.096], ["Si", 0.0, 0.1667, 0.096], ["C", 0.1667, 0.6667, 0.108], ["C", 0.3333, 0.0, 0.108], ["C", 0.1667, 0.1667, 0.108], ["C", 0.3333, 0.5, 0.108], ["C", 0.5, 0.8333, 0.108], ["C", 0.5, 0.3333, 0.108], ["C", 0.6667, 0.6667, 0.108], ["C", 0.8333, 0.0, 0.108], ["C", 0.6667, 0.1667, 0.108], ["C", 0.8333, 0.5, 0.108], ["C", 0.0, 0.8333, 0.108], ["C", 0.0, 0.3333, 0.108], ["Si", 0.1667, 0.6667, 0.144], ["Si", 0.3333, 0.0, 0.144], ["Si", 0.1667, 0.1667, 0.144], ["Si", 0.3333, 0.5, 0.144], ["Si", 0.5, 0.8333, 0.144], ["Si", 0.5, 0.3333, 0.144], ["Si", 0.6667, 0.6667, 0.144], ["Si", 0.8333, 0.0, 0.144], ["Si", 0.6667, 0.1667, 0.144], ["Si", 0.8333, 0.5, 0.144], ["Si", 0.0, 0.8333, 0.144], ["Si", 0.0, 0.3333, 0.144], ["C", 1.0, 0.5, 0.1559], ["C", 0.1667, 0.8333, 0.1559], ["C", 0.0, 0.0, 0.1559], ["C", 0.1667, 0.3333, 0.1559], ["C", 0.3333, 0.6667, 0.1559], ["C", 0.3333, 0.1667, 0.1559], ["C", 0.5, 0.5, 0.1559], ["C", 0.6667, 0.8333, 0.1559], ["C", 0.5, 1.0, 0.1559], ["C", 0.6667, 0.3333, 0.1559], ["C", 0.8333, 0.6667, 0.1559], ["C", 0.8333, 0.1667, 0.1559], ["Si", 1.0, 0.5, 0.192], ["Si", 0.1667, 0.8333, 0.192], ["Si", 0.0, 0.0, 0.192], ["Si", 0.1667, 0.3333, 0.192], ["Si", 0.3333, 0.6667, 0.192], ["Si", 0.3333, 0.1667, 0.192], ["Si", 0.5, 0.5, 0.192], ["Si", 0.6667, 0.8333, 0.192], ["Si", 0.5, 1.0, 0.192], ["Si", 0.6667, 0.3333, 0.192], ["Si", 0.8333, 0.6667, 0.192], ["Si", 0.8333, 0.1667, 0.192], ["C", 0.1667, 0.6667, 0.204], ["C", 0.3333, 0.0, 0.204], ["C", 0.1667, 0.1667, 0.204], ["C", 0.3333, 0.5, 0.204], ["C", 0.5, 0.8333, 0.204], ["C", 0.5, 0.3333, 0.204], ["C", 0.6667, 0.6667, 0.204], ["C", 0.8333, 0.0, 0.204], ["C", 0.6667, 0.1667, 0.204], ["C", 0.8333, 0.5, 0.204], ["C", 0.0, 0.8333, 0.204], ["C", 0.0, 0.3333, 0.204], ["H", 0.1667, 0.6667, 0.2244], ["H", 0.3333, 0.0, 0.2244], ["H", 0.1667, 0.1667, 0.2244], ["H", 0.3333, 0.5, 0.2244], ["H", 0.5, 0.8333, 0.2244], ["H", 0.5, 0.3333, 0.2244], ["H", 0.6667, 0.6667, 0.2244], ["H", 0.8333, 0.0, 0.2244], ["H", 0.6667, 0.1667, 0.2244], ["H", 0.8333, 0.5, 0.2244], ["H", 0.0, 0.8333, 0.2244], ["H", 0.0, 0.3333, 0.2244], ["Ba", 0.4546, 0.9382, 0.7628], ["O", 0.4975, 0.0407, 0.5534], ["Ba", 0.1929, 0.5244, 0.9356], ["La", 0.6703, 0.2334, 0.5878], ["Ba", 0.9983, 0.8369, 0.8868], ["O", 0.1699, 0.3323, 0.9672], ["Ba", 0.3328, 0.7222, 0.7011], ["La", 0.4968, 0.3578, 0.8165], ["O", 0.257, 0.3437, 0.7994], ["Ba", 0.9666, 0.3469, 0.6436], ["O", 0.481, 0.7271, 0.7418], ["O", 0.5845, 0.4506, 0.9069], ["Ba", 0.7162, 0.0342, 0.8623], ["O", 0.571, 0.7546, 0.682], ["Ba", 0.1258, 0.0733, 0.6426], ["O", 0.7449, 0.1006, 0.6104], ["O", 0.6842, 0.3326, 0.8331], ["Ba", 0.3241, 0.4568, 0.5902], ["O", 0.8555, 0.8224, 0.7559], ["O", 0.1049, 0.2456, 0.6137], ["O", 0.3556, 0.2763, 0.8525], ["Ba", 0.5638, 0.5275, 0.9502], ["La", 0.1793, 0.3127, 0.6972], ["Ba", 0.4518, 0.2011, 0.7158], ["O", 0.4237, 0.6933, 0.9068], ["O", 0.8265, 0.1619, 0.966], ["O", 0.7223, 0.118, 0.7436], ["Ba", 0.4657, 0.5361, 0.8768], ["Ba", 0.0342, 0.7239, 0.75], ["O", 0.0996, 0.4656, 0.7209], ["O", 0.8584, 0.6648, 0.5533], ["O", 0.1491, 0.3127, 0.5543], ["Ba", 0.7603, 0.26, 0.7933], ["O", 0.8669, 0.1421, 0.8203], ["O", 0.0778, 0.7325, 0.853], ["O", 0.6731, 0.8455, 0.557], ["O", 0.3161, 0.3258, 0.7336], ["Ba", 0.8098, 0.4008, 0.9327], ["O", 0.4296, 0.0824, 0.6084], ["O", 0.6458, 0.3444, 0.9688], ["O", 0.4717, 0.9937, 0.9686], ["O", 0.3302, 0.1707, 0.9676], ["Ba", 0.8182, 0.8806, 0.8028], ["La", 0.9252, 0.0887, 0.5849], ["Ba", 0.0111, 0.5644, 0.5711], ["Ba", 0.6135, 0.5693, 0.7561], ["O", 0.5856, 0.6049, 0.8045], ["O", 0.7928, 0.4753, 0.7452], ["O", 0.8256, 0.6563, 0.9668], ["La", 0.8402, 0.3294, 0.7199], ["La", 0.1086, 0.2092, 0.8393], ["Ba", 0.473, 0.8581, 0.5882], ["La", 0.2696, 0.7441, 0.8818], ["Ba", 0.4847, 0.1972, 0.8872], ["Ba", 0.2422, 0.9051, 0.8215], ["La", 0.4648, 0.5557, 0.654], ["O", 0.1772, 0.8341, 0.5537], ["O", 0.6616, 0.8127, 0.9677], ["O", 0.3073, 0.6491, 0.5557], ["O", 0.014, 0.9853, 0.9679], ["O", 0.0419, 0.5872, 0.9032], ["O", 0.715, 0.1804, 0.8988], ["O", 0.4545, 0.1784, 0.7845], ["Ba", 0.9328, 0.4528, 0.8611], ["O", 0.7269, 0.2838, 0.6823], ["Ba", 0.7167, 0.6627, 0.5927], ["O", 0.3527, 0.2667, 0.6759], ["O", 0.8611, 0.4331, 0.608], ["O", 0.8295, 0.1925, 0.5544], ["O", 0.9634, 0.0462, 0.8733], ["O", 0.9784, 0.1263, 0.6772], ["O", 0.2987, 0.9325, 0.727], ["Ba", 0.346, 0.6244, 0.8189], ["O", 0.4368, 0.8489, 0.8473], ["O", 0.8996, 0.9151, 0.6163], ["O", 0.344, 0.6834, 0.9682], ["Ba", 0.5866, 0.93, 0.9357], ["O", 0.495, 0.4856, 0.555], ["Ba", 0.2033, 0.1346, 0.7709], ["Ba", 0.2828, 0.0816, 0.573], ["Ba", 0.7431, 0.9123, 0.7214], ["O", 0.0109, 0.5146, 0.9679], ["O", 0.2329, 0.4946, 0.6669], ["Ba", 0.2497, 0.5055, 0.7603], ["O", 0.5272, 0.4443, 0.622], ["O", 0.021, 0.0017, 0.5534], ["O", 0.6867, 0.3606, 0.5522], ["O", 0.2633, 0.944, 0.9021], ["O", 0.0794, 0.0096, 0.8124], ["O", 0.2169, 0.7212, 0.7838], ["Ba", 0.9951, 0.1364, 0.9373], ["Ba", 0.5484, 0.2587, 0.6463], ["O", 0.193, 0.4754, 0.8555], ["Ba", 0.7291, 0.9428, 0.6475], ["Ba", 0.218, 0.92, 0.9501], ["O", 0.5154, 0.7128, 0.6211]]}, "structure_after_r2scan": {"lattice_angstrom": [[9.228, 5.328, 0.0], [-9.228, 5.328, 0.0], [0.0, 0.0, 52.462]], "sites_fractional": [["Si", 0.9999, 0.4996, 0.5132], ["Si", 0.1668, 0.8373, 0.5231], ["Si", 0.0045, 0.9992, 0.5231], ["Si", 0.1671, 0.3341, 0.5234], ["Si", 0.3314, 0.6635, 0.5251], ["Si", 0.3351, 0.1705, 0.5136], ["Si", 0.4987, 0.5006, 0.5245], ["Si", 0.6695, 0.8359, 0.5262], ["Si", 0.5039, 0.0083, 0.5243], ["Si", 0.6696, 0.336, 0.5224], ["Si", 0.8392, 0.6706, 0.5234], ["Si", 0.8312, 0.1696, 0.524], ["C", 0.1682, 0.6691, 0.5107], ["C", 0.3351, 0.0019, 0.5101], ["C", 0.1669, 0.1688, 0.5096], ["C", 0.3333, 0.5007, 0.5111], ["C", 0.4996, 0.8354, 0.5131], ["C", 0.5034, 0.3373, 0.5101], ["C", 0.6681, 0.6679, 0.5123], ["C", 0.836, 0.003, 0.5122], ["C", 0.6679, 0.1693, 0.5104], ["C", 0.8337, 0.5018, 0.5093], ["C", 0.002, 0.8348, 0.5099], ["C", 1.0, 0.3321, 0.5101], ["Si", 0.1677, 0.6679, 0.4739], ["Si", 0.3334, 0.9994, 0.4738], ["Si", 0.166, 0.167, 0.4736], ["Si", 0.3341, 0.5009, 0.4753], ["Si", 0.5008, 0.8334, 0.4761], ["Si", 0.5011, 0.3347, 0.4737], ["Si", 0.6668, 0.6681, 0.4758], ["Si", 0.8326, 0.9994, 0.4757], ["Si", 0.6668, 0.1661, 0.4748], ["Si", 0.8325, 0.5002, 0.4734], ["Si", 0.9996, 0.8334, 0.4746], ["Si", 0.9998, 0.332, 0.4737], ["C", 0.1667, 0.5, 0.4625], ["C", 0.3333, 0.8333, 0.4625], ["C", 0.1667, 1.0, 0.4625], ["C", 0.3333, 0.3333, 0.4625], ["C", 0.5, 0.6667, 0.4625], ["C", 0.5, 0.1667, 0.4625], ["C", 0.6667, 0.5, 0.4625], ["C", 0.8333, 0.8333, 0.4625], ["C", 0.6667, 1.0, 0.4625], ["C", 0.8333, 0.3333, 0.4625], ["C", 0.0, 0.6667, 0.4625], ["C", 0.0, 0.1667, 0.4625], ["Si", 0.1667, 0.5, 0.4264], ["Si", 0.3333, 0.8333, 0.4264], ["Si", 0.1667, 1.0, 0.4264], ["Si", 0.3333, 0.3333, 0.4264], ["Si", 0.5, 0.6667, 0.4264], ["Si", 0.5, 0.1667, 0.4264], ["Si", 0.6667, 0.5, 0.4264], ["Si", 0.8333, 0.8333, 0.4264], ["Si", 0.6667, 1.0, 0.4264], ["Si", 0.8333, 0.3333, 0.4264], ["Si", 0.0, 0.6667, 0.4264], ["Si", 0.0, 0.1667, 0.4264], ["C", 0.1667, 0.6667, 0.4144], ["C", 0.3333, 0.0, 0.4144], ["C", 0.1667, 0.1667, 0.4144], ["C", 0.3333, 0.5, 0.4144], ["C", 0.5, 0.8333, 0.4144], ["C", 0.5, 0.3333, 0.4144], ["C", 0.6667, 0.6667, 0.4144], ["C", 0.8333, 0.0, 0.4144], ["C", 0.6667, 0.1667, 0.4144], ["C", 0.8333, 0.5, 0.4144], ["C", 0.0, 0.8333, 0.4144], ["C", 0.0, 0.3333, 0.4144], ["Si", 0.1667, 0.6667, 0.3784], ["Si", 0.3333, 0.0, 0.3784], ["Si", 0.1667, 0.1667, 0.3784], ["Si", 0.3333, 0.5, 0.3784], ["Si", 0.5, 0.8333, 0.3784], ["Si", 0.5, 0.3333, 0.3784], ["Si", 0.6667, 0.6667, 0.3784], ["Si", 0.8333, 0.0, 0.3784], ["Si", 0.6667, 0.1667, 0.3784], ["Si", 0.8333, 0.5, 0.3784], ["Si", 0.0, 0.8333, 0.3784], ["Si", 0.0, 0.3333, 0.3784], ["C", 1.0, 0.5, 0.3665], ["C", 0.1667, 0.8333, 0.3665], ["C", 0.0, 0.0, 0.3665], ["C", 0.1667, 0.3333, 0.3665], ["C", 0.3333, 0.6667, 0.3665], ["C", 0.3333, 0.1667, 0.3665], ["C", 0.5, 0.5, 0.3665], ["C", 0.6667, 0.8333, 0.3665], ["C", 0.5, 1.0, 0.3665], ["C", 0.6667, 0.3333, 0.3665], ["C", 0.8333, 0.6667, 0.3665], ["C", 0.8333, 0.1667, 0.3665], ["Si", 1.0, 0.5, 0.3304], ["Si", 0.1667, 0.8333, 0.3304], ["Si", 0.0, 0.0, 0.3304], ["Si", 0.1667, 0.3333, 0.3304], ["Si", 0.3333, 0.6667, 0.3304], ["Si", 0.3333, 0.1667, 0.3304], ["Si", 0.5, 0.5, 0.3304], ["Si", 0.6667, 0.8333, 0.3304], ["Si", 0.5, 1.0, 0.3304], ["Si", 0.6667, 0.3333, 0.3304], ["Si", 0.8333, 0.6667, 0.3304], ["Si", 0.8333, 0.1667, 0.3304], ["C", 0.1667, 0.6667, 0.3184], ["C", 0.3333, 0.0, 0.3184], ["C", 0.1667, 0.1667, 0.3184], ["C", 0.3333, 0.5, 0.3184], ["C", 0.5, 0.8333, 0.3184], ["C", 0.5, 0.3333, 0.3184], ["C", 0.6667, 0.6667, 0.3184], ["C", 0.8333, 0.0, 0.3184], ["C", 0.6667, 0.1667, 0.3184], ["C", 0.8333, 0.5, 0.3184], ["C", 0.0, 0.8333, 0.3184], ["C", 0.0, 0.3333, 0.3184], ["H", 0.1667, 0.6667, 0.298], ["H", 0.3333, 0.0, 0.298], ["H", 0.1667, 0.1667, 0.298], ["H", 0.3333, 0.5, 0.298], ["H", 0.5, 0.8333, 0.298], ["H", 0.5, 0.3333, 0.298], ["H", 0.6667, 0.6667, 0.298], ["H", 0.8333, 0.0, 0.298], ["H", 0.6667, 0.1667, 0.298], ["H", 0.8333, 0.5, 0.298], ["H", 0.0, 0.8333, 0.298], ["H", 0.0, 0.3333, 0.298], ["Si", 0.9981, 0.4982, 0.9986], ["Si", 0.1646, 0.8308, 0.0089], ["Si", 0.0024, 0.9978, 0.9988], ["Si", 0.1602, 0.3259, 0.9983], ["Si", 0.3387, 0.6746, 0.9987], ["Si", 0.3297, 0.1699, 0.9984], ["Si", 0.4979, 0.4993, 0.0083], ["Si", 0.668, 0.8328, 0.998], ["Si", 0.4988, 0.0007, 0.9989], ["Si", 0.6652, 0.3346, 0.999], ["Si", 0.8336, 0.6603, 0.9976], ["Si", 0.8301, 0.1658, 0.9979], ["C", 0.1677, 0.6647, 0.0121], ["C", 0.3317, 0.0015, 0.012], ["C", 0.165, 0.1653, 0.012], ["C", 0.3293, 0.4999, 0.0109], ["C", 0.5032, 0.836, 0.0116], ["C", 0.4971, 0.3314, 0.0126], ["C", 0.668, 0.666, 0.0116], ["C", 0.8344, 0.9992, 0.0106], ["C", 0.6643, 0.1668, 0.0112], ["C", 0.8334, 0.4984, 0.0118], ["C", 0.996, 0.8291, 0.0121], ["C", 0.9981, 0.3319, 0.0111], ["Si", 0.1668, 0.6655, 0.0485], ["Si", 0.3337, 0.0012, 0.0484], ["Si", 0.1655, 0.1664, 0.0474], ["Si", 0.3317, 0.4998, 0.0481], ["Si", 0.5015, 0.8347, 0.0473], ["Si", 0.4994, 0.3322, 0.0486], ["Si", 0.6678, 0.6671, 0.0482], ["Si", 0.8336, 0.0009, 0.0468], ["Si", 0.6673, 0.1667, 0.0471], ["Si", 0.8333, 0.4991, 0.0473], ["Si", 0.9982, 0.8322, 0.0485], ["Si", 0.9983, 0.3318, 0.047], ["C", 0.1667, 0.5, 0.0599], ["C", 0.3333, 0.8333, 0.0599], ["C", 0.1667, 1.0, 0.0599], ["C", 0.3333, 0.3333, 0.0599], ["C", 0.5, 0.6667, 0.0599], ["C", 0.5, 0.1667, 0.0599], ["C", 0.6667, 0.5, 0.0599], ["C", 0.8333, 0.8333, 0.0599], ["C", 0.6667, 1.0, 0.0599], ["C", 0.8333, 0.3333, 0.0599], ["C", 0.0, 0.6667, 0.0599], ["C", 0.0, 0.1667, 0.0599], ["Si", 0.1667, 0.5, 0.096], ["Si", 0.3333, 0.8333, 0.096], ["Si", 0.1667, 1.0, 0.096], ["Si", 0.3333, 0.3333, 0.096], ["Si", 0.5, 0.6667, 0.096], ["Si", 0.5, 0.1667, 0.096], ["Si", 0.6667, 0.5, 0.096], ["Si", 0.8333, 0.8333, 0.096], ["Si", 0.6667, 1.0, 0.096], ["Si", 0.8333, 0.3333, 0.096], ["Si", 0.0, 0.6667, 0.096], ["Si", 0.0, 0.1667, 0.096], ["C", 0.1667, 0.6667, 0.108], ["C", 0.3333, 0.0, 0.108], ["C", 0.1667, 0.1667, 0.108], ["C", 0.3333, 0.5, 0.108], ["C", 0.5, 0.8333, 0.108], ["C", 0.5, 0.3333, 0.108], ["C", 0.6667, 0.6667, 0.108], ["C", 0.8333, 0.0, 0.108], ["C", 0.6667, 0.1667, 0.108], ["C", 0.8333, 0.5, 0.108], ["C", 0.0, 0.8333, 0.108], ["C", 0.0, 0.3333, 0.108], ["Si", 0.1667, 0.6667, 0.144], ["Si", 0.3333, 0.0, 0.144], ["Si", 0.1667, 0.1667, 0.144], ["Si", 0.3333, 0.5, 0.144], ["Si", 0.5, 0.8333, 0.144], ["Si", 0.5, 0.3333, 0.144], ["Si", 0.6667, 0.6667, 0.144], ["Si", 0.8333, 0.0, 0.144], ["Si", 0.6667, 0.1667, 0.144], ["Si", 0.8333, 0.5, 0.144], ["Si", 0.0, 0.8333, 0.144], ["Si", 0.0, 0.3333, 0.144], ["C", 1.0, 0.5, 0.1559], ["C", 0.1667, 0.8333, 0.1559], ["C", 0.0, 0.0, 0.1559], ["C", 0.1667, 0.3333, 0.1559], ["C", 0.3333, 0.6667, 0.1559], ["C", 0.3333, 0.1667, 0.1559], ["C", 0.5, 0.5, 0.1559], ["C", 0.6667, 0.8333, 0.1559], ["C", 0.5, 1.0, 0.1559], ["C", 0.6667, 0.3333, 0.1559], ["C", 0.8333, 0.6667, 0.1559], ["C", 0.8333, 0.1667, 0.1559], ["Si", 1.0, 0.5, 0.192], ["Si", 0.1667, 0.8333, 0.192], ["Si", 0.0, 0.0, 0.192], ["Si", 0.1667, 0.3333, 0.192], ["Si", 0.3333, 0.6667, 0.192], ["Si", 0.3333, 0.1667, 0.192], ["Si", 0.5, 0.5, 0.192], ["Si", 0.6667, 0.8333, 0.192], ["Si", 0.5, 1.0, 0.192], ["Si", 0.6667, 0.3333, 0.192], ["Si", 0.8333, 0.6667, 0.192], ["Si", 0.8333, 0.1667, 0.192], ["C", 0.1667, 0.6667, 0.204], ["C", 0.3333, 0.0, 0.204], ["C", 0.1667, 0.1667, 0.204], ["C", 0.3333, 0.5, 0.204], ["C", 0.5, 0.8333, 0.204], ["C", 0.5, 0.3333, 0.204], ["C", 0.6667, 0.6667, 0.204], ["C", 0.8333, 0.0, 0.204], ["C", 0.6667, 0.1667, 0.204], ["C", 0.8333, 0.5, 0.204], ["C", 0.0, 0.8333, 0.204], ["C", 0.0, 0.3333, 0.204], ["H", 0.1667, 0.6667, 0.2244], ["H", 0.3333, 0.0, 0.2244], ["H", 0.1667, 0.1667, 0.2244], ["H", 0.3333, 0.5, 0.2244], ["H", 0.5, 0.8333, 0.2244], ["H", 0.5, 0.3333, 0.2244], ["H", 0.6667, 0.6667, 0.2244], ["H", 0.8333, 0.0, 0.2244], ["H", 0.6667, 0.1667, 0.2244], ["H", 0.8333, 0.5, 0.2244], ["H", 0.0, 0.8333, 0.2244], ["H", 0.0, 0.3333, 0.2244], ["Ba", 0.4551, 0.8754, 0.7614], ["O", 0.5026, 0.0363, 0.5546], ["Ba", 0.1927, 0.5074, 0.9374], ["La", 0.692, 0.2383, 0.5869], ["Ba", 0.0118, 0.7897, 0.887], ["O", 0.1588, 0.3176, 0.9677], ["Ba", 0.3294, 0.6554, 0.7004], ["La", 0.5015, 0.2958, 0.8191], ["O", 0.2839, 0.3001, 0.7983], ["Ba", 0.9782, 0.303, 0.6407], ["O", 0.4838, 0.6568, 0.7431], ["O", 0.6114, 0.429, 0.9061], ["Ba", 0.722, 0.0006, 0.8618], ["O", 0.5705, 0.6906, 0.6805], ["Ba", 0.1185, 0.0169, 0.6386], ["O", 0.7283, 0.0802, 0.6116], ["O", 0.6733, 0.2482, 0.8383], ["Ba", 0.3057, 0.4378, 0.5892], ["O", 0.8524, 0.7512, 0.7585], ["O", 0.102, 0.2006, 0.6112], ["O", 0.366, 0.2374, 0.8547], ["Ba", 0.5763, 0.5247, 0.9481], ["La", 0.1644, 0.2522, 0.6947], ["Ba", 0.4189, 0.1224, 0.7123], ["O", 0.4323, 0.6435, 0.9083], ["O", 0.8237, 0.1638, 0.967], ["O", 0.731, 0.0523, 0.7452], ["Ba", 0.4874, 0.5069, 0.8757], ["Ba", 0.0368, 0.6573, 0.7515], ["O", 0.0857, 0.4025, 0.719], ["O", 0.8634, 0.6638, 0.5533], ["O", 0.1453, 0.3124, 0.5534], ["Ba", 0.7557, 0.1987, 0.7938], ["O", 0.88, 0.0921, 0.8203], ["O", 0.0947, 0.6905, 0.8531], ["O", 0.6769, 0.8424, 0.5571], ["O", 0.2822, 0.2478, 0.7321], ["Ba", 0.81, 0.3721, 0.9338], ["O", 0.3686, 0.0144, 0.6113], ["O", 0.6491, 0.3466, 0.9691], ["O", 0.4754, 0.9959, 0.9687], ["O", 0.3334, 0.1704, 0.9681], ["Ba", 0.8344, 0.8297, 0.8059], ["La", 0.9053, 0.0504, 0.584], ["Ba", 0.036, 0.5917, 0.5723], ["Ba", 0.6204, 0.5066, 0.7617], ["O", 0.6068, 0.5508, 0.8106], ["O", 0.7994, 0.4017, 0.7521], ["O", 0.8296, 0.6594, 0.9673], ["La", 0.8234, 0.261, 0.7217], ["La", 0.1155, 0.1603, 0.8412], ["Ba", 0.467, 0.8474, 0.5895], ["La", 0.2813, 0.6972, 0.8817], ["Ba", 0.5082, 0.1674, 0.8875], ["Ba", 0.2627, 0.8573, 0.8212], ["La", 0.4624, 0.5014, 0.651], ["O", 0.1859, 0.844, 0.5534], ["O", 0.6672, 0.8165, 0.9676], ["O", 0.3057, 0.6459, 0.5556], ["O", 0.0175, 0.9832, 0.9685], ["O", 0.0398, 0.5464, 0.9023], ["O", 0.7272, 0.1323, 0.9024], ["O", 0.4586, 0.1095, 0.7874], ["Ba", 0.9441, 0.4122, 0.8608], ["O", 0.6649, 0.207, 0.689], ["Ba", 0.6939, 0.628, 0.5901], ["O", 0.3346, 0.2045, 0.6724], ["O", 0.8956, 0.4136, 0.6058], ["O", 0.8287, 0.1856, 0.5548], ["O", 0.9635, 0.9961, 0.873], ["O", 0.964, 0.0781, 0.6733], ["O", 0.2874, 0.8491, 0.7259], ["Ba", 0.3552, 0.5663, 0.8182], ["O", 0.4498, 0.7904, 0.8482], ["O", 0.8738, 0.8757, 0.6147], ["O", 0.3419, 0.6856, 0.9682], ["Ba", 0.5614, 0.8995, 0.9351], ["O", 0.4871, 0.4812, 0.5547], ["Ba", 0.2121, 0.0794, 0.7724], ["Ba", 0.3015, 0.0947, 0.5737], ["Ba", 0.7377, 0.8363, 0.7234], ["O", 0.011, 0.5118, 0.9682], ["O", 0.2343, 0.443, 0.6645], ["Ba", 0.2416, 0.4374, 0.7588], ["O", 0.5341, 0.3888, 0.618], ["O", 0.0321, 0.0039, 0.5532], ["O", 0.6787, 0.3579, 0.5526], ["O", 0.2901, 0.9, 0.9032], ["O", 0.0984, 0.9659, 0.8149], ["O", 0.2278, 0.6673, 0.784], ["Ba", 0.9632, 0.1088, 0.9371], ["Ba", 0.5349, 0.1948, 0.645], ["O", 0.1973, 0.426, 0.8553], ["Ba", 0.7148, 0.9005, 0.6483], ["Ba", 0.2249, 0.9227, 0.9505], ["O", 0.4967, 0.6656, 0.6198]]}, "definitions": "The barrier for holes is the channel's valence edge less the insulator's, and that for electrons is the insulator's conduction edge less the channel's. By our own rule, the glass's valence edge passes over one filled level for every 20 anions, which in oxides usually puts it 0.2 to 0.7 eV under the highest, and with nitrogen can put it further. Its conduction edge passes over up to as many empty levels that are spread over fewer than ten atoms.", "run_times": ["r²SCAN and HSE06 on the channel's crystal (8 atoms): 8 s on 16 vCPUs (Intel Xeon).", "melt, quench and vibrations of the glass with PET-MAD, 6 runs (84 atoms): 1,101 to 1,841 s each on 4 vCPUs (AMD EPYC).", "r²SCAN relaxation of the glass in the DFT code, 6 runs (84 atoms): 346 to 811 s each on 16 vCPUs (AMD EPYC, Intel Xeon).", "levels of the glass in the DFT code, once with HSE06 and twice with dielectric-dependent PBE0, 6 runs (84 atoms): 245 to 793 s each on 16 vCPUs (AMD EPYC, Intel Xeon).", "melt and quench of the insulator on the channel with PET-MAD, 10 runs (264 atoms): 775 to 1,111 s each on 16 vCPUs (AMD EPYC).", "r²SCAN relaxation of the stack in the DFT code, 10 runs (360 atoms): 279 to 1,041 s each on 16 vCPUs (Intel Xeon)."]}